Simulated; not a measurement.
{"formula": "Ag5Al3", "space_group": "P1", "property": "electric field gradients and quadrupole couplings", "method": {"name": "r²SCAN", "program": "our DFT code", "known_error": "In our tests on 74 crystals, 83 quadrupole couplings of various elements lay typically 10% from the measured ones, and within 25% four times in five, though small ones can be far off."}, "notes": ["The gradients are for atoms at rest. Vzz is the tensor's principal value of largest size. A coupling is the size of eQVzz/h, for the isotope's tabulated quadrupole moment Q (Stone, IAEA, INDC(NDS)-0833, 2021). A site's number counts its element's sites in the structure's order."], "caution": "Some of these results are doubtful; see the notes after them.", "values": {"sites": {"Ag1": {"Vzz_1e21_V_per_m2": 2.01, "asymmetry": 0.05}, "Ag2": {"Vzz_1e21_V_per_m2": 2.07, "asymmetry": 0.39}, "Ag3": {"Vzz_1e21_V_per_m2": -2.24, "asymmetry": 0.31}, "Ag4": {"Vzz_1e21_V_per_m2": 1.39, "asymmetry": 0.95}, "Ag5": {"Vzz_1e21_V_per_m2": -2.73, "asymmetry": 0.79}, "Al1": {"Vzz_1e21_V_per_m2": 0.5, "asymmetry": 0.62, "Vzz_axis": "at 77° to its shortest bond (to Ag)", "isotope": "27Al", "quadrupole_coupling_size_MHz": 1.76, "highest_NQR_line_MHz": 0.495}, "Al2": {"Vzz_1e21_V_per_m2": 0.31, "asymmetry": 0.6, "Vzz_axis": "at 88° to its shortest bond (to Ag)", "isotope": "27Al", "quadrupole_coupling_size_MHz": 1.09, "highest_NQR_line_MHz": 0.309}, "Al3": {"Vzz_1e21_V_per_m2": 0.26, "asymmetry": 0.64, "Vzz_axis": "at 72° to its shortest bond (to Ag)", "isotope": "27Al", "quadrupole_coupling_size_MHz": 0.909, "highest_NQR_line_MHz": 0.255}}}, "structure": {"cell": {"a": 4.85, "b": 4.994, "c": 5.789, "alpha": 107.13, "beta": 89.78, "gamma": 101.09}, "sites": [["Ag", "1a", 0, 0, 0], ["Ag", "1a", 0.0044, 0.9908, 0.4866], ["Ag", "1a", 0.4857, 0.9598, 0.7366], ["Ag", "1a", 0.7211, 0.4849, 0.1147], ["Ag", "1a", 0.7368, 0.4692, 0.6102], ["Al", "1a", 0.2293, 0.4831, 0.8656], ["Al", "1a", 0.2349, 0.4898, 0.367], ["Al", "1a", 0.4962, 0.9822, 0.2385]], "relaxed_in": "r²SCAN", "starting_structure": "a calculated one from the Alexandria database"}, "ground_state": {"method": "r²SCAN", "program": "our DFT code", "energy_above_hull_meV_per_atom": 25, "magnetic_order": "none"}, "repeats": [{"of": "a calculation of field gradients", "report": ["Electric field gradients at Al, by VASP in r²SCAN, for the crystal at rest. Vzz is the tensor's principal value of largest size, in 10²¹ V/m², and η its asymmetry. C_Q is the size of eQVzz/h, for ²⁷Al, which has spin 5/2 and Q = +146.6 mb. Every atom is held where it was in our DFT code's calculation of the field gradients.", "Al1: Vzz = +0.53 at 76° to its shortest bond (to Ag) and η = 0.57, so ²⁷Al has C_Q = 1.89 MHz and its highest NQR line at 0.537 MHz.", "Al2: Vzz = +0.34 at 87° to its shortest bond (to Ag) and η = 0.57, so ²⁷Al has C_Q = 1.21 MHz and its highest NQR line at 0.344 MHz. A coarser mesh of k-points changes it by 5%.", "Al3: Vzz = +0.25 at 78° to its shortest bond (to Ag) and η = 0.66, so ²⁷Al has C_Q = 0.901 MHz and its highest NQR line at 0.252 MHz. A coarser mesh of k-points changes it by 8%.", "Of these sites Al1 counts, since its gradient is the largest.", "Vzz at other sites: Ag1 +1.91, Ag2 +2.02, Ag3 −1.99, Ag4 +1.30 (with η = 0.96, so of unsure sign), Ag5 −2.62.", "In our tests in r²SCAN, gradients of under 10²¹ V/m² differed between the two codes by 0.09 × 10²¹ or more at one site in ten.", "The number of sites follows from the structure, which the repeat holds, so it isn't checked."]}], "notes_on_the_results": {"notes": ["At Al2, a coarser mesh of k-points changes the gradient by 6%.", "At Al3, a coarser mesh of k-points changes the gradient by 8%.", "By Löwdin's projections, Al1's p orbital along the axis of Vzz holds 0.90 electrons, and the two across it 0.88 each on average; Al2's p orbital along the axis of Vzz holds 0.84 electrons, and the two across it 0.88 each on average; Al3's p orbital along the axis of Vzz holds 0.84 electrons, and the two across it 0.90 each on average. These counts move charge from anions to cations, so they compare only between sites with like neighbours, and to about 0.03 electron. In our tests an imbalance of under 0.2 electron followed the gradient poorly.", "At Ag1, Ag2, Ag3, Ag4 and Ag5, a coarser mesh of k-points may change the gradient by up to a quarter, or by 0.04 × 10²¹ V/m² where it is small.", "Where the asymmetry is near 1, Vzz's sign and axis say little."]}, "run_times": {"this_property": ["Our DFT code, r²SCAN single point with electric field gradients, 2 runs (8 atoms): 39 s (1,521 k-points) and 64 s (3,179 k-points) on 16 vCPUs (AMD EPYC).", "Our DFT code, r²SCAN single point (8 atoms, 700 k-points): 44 s on 16 vCPUs (Intel Xeon).", "Together these used 39 vCPU-minutes."]}}